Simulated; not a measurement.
{"formula": "KNa4SbO5", "space_group": "C2/m", "property": "effective masses", "method": {"name": "r²SCAN without spin–orbit coupling or phonons, as the bare bands' conductivity masses, averaged over each edge's carriers at 300 K", "program": "The DFT code and BoltzTraP2 26.3.1", "known_error": "We have no test on bands as narrow as its holes', whose masses depend strongly on the functional, and whose real carriers often hop as small polarons, while in our tests the electrons' masses of 12 semiconductors were 8% off HSE06's."}, "notes": ["A carrier's mass is the harmonic mean over directions.", "The distance to the next band is the least at one k-point, among the states within 0.1 eV of the edge.", "Values are capped at 50 mₑ. A heavier mass is only rough, and the interpolation's noise can make it far too light.", "Coordinates of k are in the reciprocal axes of the conventional cell.", "The remaining notes are on the crystal's structure and ground state.", "The gap in r²SCAN is typically 20 to 30% too narrow, by our tests."], "structure": {"cell": {"a": 10.793, "b": 4.386, "c": 7.183, "beta": 105.74}, "sites": [["K", "2a", 0, 0, 0], ["Na", "4i", 0.3173, 0, 0.6262], ["Na", "4i", 0.3161, 0, 0.2326], ["Sb", "2c", 0, 0, 0.5], ["O", "2d", 0, 0.5, 0.5], ["O", "4i", 0.1344, 0, 0.3583], ["O", "4i", 0.138, 0, 0.7508]], "relaxed_in": "r²SCAN", "starting_structure": "a calculated one, made by putting other elements into a structure from the Materials Project or the Crystallography Open Database and relaxing it with the learned potential PET-OMat"}, "values": {"electron_mass_mₑ": 0.41, "electron_masses_by_direction_mₑ": {"at 13° from the normal to the ab plane": 0.38, "along b": 0.41, "at 13° from a": 0.46}, "electron_density_of_states_mass_mₑ": 0.41, "effective_density_of_conduction_states_at_300_K_per_cm3": 6.5e+18, "conduction_bottom_at": "Γ", "distance_to_the_next_conduction_band_eV": 2.43, "hole_mass_mₑ": 4.6, "hole_masses_by_direction_mₑ": {"at 2° from c": 1.8, "at 2° from the normal to the bc plane": 11, "along b": "over 50"}, "hole_density_of_states_mass_mₑ": 8.3, "effective_density_of_valence_states_at_300_K_per_cm3": 6e+20, "valence_top_at": "zone-boundary point k = (1, 0, −0.5)", "distance_to_the_next_valence_band_eV": 0.1}, "ground_state": {"method": "r²SCAN", "program": "dft", "energy_above_hull_meV_per_atom": 53, "magnetic_order": "none"}, "notes_on_the_results": {"notes": ["Holes, whose edge lies at the zone-boundary point k = (1, 0, −0.5): 1.83 mₑ at 2° from c, 11.0 at 2° from the normal to the bc plane and 61 along b, with a harmonic mean of 4.58. Their density-of-states mass, with all bands and valleys, is 8.28 mₑ. At the edge's own wavevector, the next band lies 0.68 eV lower. Among the states within 0.1 eV of the edge, that vertical distance falls to about 0.10 eV."]}, "run_times": {"this_property": ["r²SCAN single point with band energies (11 atoms, 72 k-points, bands at 88 k-points): 20 s on 4 vCPUs (Intel Xeon).", "r²SCAN single point with band energies, 4 runs (11 atoms, 72 k-points): from 7 s (bands at 170 k-points) to 16 s (bands at 320 k-points) on 16 vCPUs (Intel Xeon), summing to 43 s.", "BoltzTraP2, band interpolation and Boltzmann transport (11 atoms, 5 bands, 515 irreducible k-points): 7 s on 4 vCPUs (AMD EPYC).", "Together these used 13 vCPU-minutes."]}}